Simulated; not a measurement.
{"formula": "YTiP", "space_group": "P4/nmm", "property": "optical response and colour of a metal", "method": {"name": "r²SCAN", "program": "dft", "known_error": "In our tests on 21 metals, its reflectance near 633 nm missed the measured one by 4 percentage points in the median, but by 19 to 28 in copper, TiN and AuAl₂, and in an earlier test by 38 in VN."}, "notes": ["The spectrum is that of independent particles, without local fields or spin–orbit coupling. The free electrons' damping isn't calculated, but taken as 0.1 eV. The transitions between bands are smeared by 0.1 eV, and their lifetimes, which would smooth peaks and dips, are left out.", "A reflectance is a flat surface's at normal incidence, and the colour is that of its mirror reflection in daylight. They and ε are means over polarisations. The film is free-standing and has that mean ε, and the sunlight is AM1.5G. The sphere is far smaller than the wavelength, and a value for a range is a mean over photon energy.", "These are the figures of the magnetic order that is given, and can change much with that order. The plasma energy and colour can be far off if the moments are false.", "The lowest plasmon is taken as the first energy at which ε₁ rises through zero with an ε₂ under 2, or under 5 if that zero is sharp. The strongest peak of energy loss can lie far higher. Over 8 eV ε₁ often grazes zero, so the plasmon can be many eV wide, and another zero could have counted. Its energy hasn't been tested against measurement.", "The remaining notes are on the crystal's structure and ground state.", "r²SCAN can give a metal moments that are too large, or that the real one lacks, and can choose the wrong order."], "structure": {"origin_choice": 2, "cell": {"a": 3.87, "c": 7.587}, "sites": [["Y", "2c", 0.25, 0.25, 0.3528], ["Ti", "2a", 0.75, 0.25, 0], ["P", "2c", 0.25, 0.25, 0.768]], "relaxed_in": "r²SCAN", "starting_structure": "a calculated one from the Open Quantum Materials Database"}, "values": {"unscreened_plasma_energy_of_free_electrons_eV": 3.42, "least_unscreened_plasma_energy_over_polarisations_eV": 2.22, "polarisation_of_plasmon_and_onset": "across c", "lowest_plasmon_eV": 17.11, "interband_onset_eV": null, "reflectance_percent": {"450 nm": 39, "550 nm": 42, "633 nm": 44, "650 nm": 44}, "permittivity_at_633_nm": {"ε1": 2.5, "ε2": 13}, "interband_ε2": {"0.5 eV": 21, "0.75 eV": 29, "1 eV": 23, "1.25 eV": 21, "1.5 eV": 19, "2 eV": 13, "3 eV": 10, "5 eV": 9.0}, "colour_CIELAB": {"L*": 71, "a*": 0, "b*": 4, "C*": 4}, "sunlight_absorbed_by_an_opaque_piece_percent": 52, "daylight_through_a_10_nm_film_percent": 35, "width_of_hyperbolic_range_eV": 0.0, "absorption_of_a_small_sphere_in_water_um2_per_um3": {"400 to 700 nm": 17, "700 to 1350 nm": 7.0}, "mean_interband_ε2_from_800_to_2500_nm": 23}, "ground_state": {"method": "r²SCAN", "program": "dft", "energy_above_hull_meV_per_atom": 20, "magnetic_order": "ferromagnetic"}, "notes_on_the_results": {"notes": ["The free electrons' plasma energy is 3.42 eV (3.9 across c and 2.2 along c). The plasmon is given for light polarised across c, where the crystal conducts best. That polarisation's ε₁ first rises through zero at 1.06 eV, but with an ε₂ of 18 that is too damped to count as a plasmon. The lowest zero that is sharp, or has little loss, is the plasmon at 17.11 eV.", "Up to 8 eV, the mean ε₂ of the transitions between bands has a local peak of 29 at 0.8 eV. For light polarised across c, the ε₂ of the transitions between bands is already over 1 at 0.3 eV, the lowest energy that is looked at, so no onset is given. A clear window, in which it stays under 1 just above the plasmon, is looked for only where the plasmon lies under 5 eV.", "At 633 nm, by axis, ε is 4.8 + 12i across c and −2.0 + 15i along c. Depending on the polarisation, it reflects 40% across c and 52% along c, a contrast of 12 points.", "The absorption of a small sphere of it in water has no strong, clear peak between 0.5 and 5 eV, but rises to 43 μm² per μm³ by 5 eV. The sphere's plasmon needs ε₁ near −3.5 and a small ε₂.", "From 5.70 eV to 6.89 eV, ε₁ is negative for one polarisation and positive for another, and that is the widest of several such stretches. But to count as hyperbolic it has to be larger in size than ε₂ in both, and no such range is 0.05 eV wide. Within that stretch it comes nearest at 6.44 eV, where ε is −1.2 + 6.6i across c and 2.2 + 7.9i along c."]}, "run_times": {"this_property": ["r²SCAN single point with independent-particle optics (6 atoms, 784 k-points, 196-point k-mesh for the optics, 84 bands, k·p interpolation between the k-points, spin-polarised): 79 s on 4 vCPUs (AMD EPYC)."]}}